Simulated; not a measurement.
{"formula": "Rb3ThBr7", "space_group": "Cm", "property": "relaxed structure and formation energy", "method": {"name": "r²SCAN+rVV10", "program": "our DFT code"}, "notes": ["A learned potential took the relaxation's first steps, and DFT finished it. No distortion of lower symmetry was looked for, except any that an order of spins or orbitals brings, so the crystal may be unstable against one.", "The values with spin–orbit coupling rest on a further run, with no atom moved. All the others leave it out. In our tests on ThN and ThTe, the coupling raised the formation energy by 0.01 eV per atom in our DFT code, but by 0.06 and 0.03 in VASP.", "The hull is built from a list of measured and predicted phases of these elements, in the same method. Most of those were relaxed by a learned potential and then loosely by DFT, which in a few left the potential's cell as it was.", "In our tests the cohesive energies of Th to Cm missed by up to 1 eV per atom.", "A label such as Rb1 counts that element's sites, in the structure's order.", "The formation energy is relative to bcc Rb, fcc Th and solid Br₂.", "Our list of phases has no other structure of this formula, so none was compared.", "Thorium has no stable isotope, so this crystal is radioactive.", "The gap of a halide in r²SCAN+rVV10 is typically 25 to 35% too narrow, by our tests.", "With spin–orbit coupling a gap in r²SCAN+rVV10 is usually too narrow, so it needn't be nearer the real one than the gap without."], "values": {"formation_energy_eV_per_atom": -1.979, "energy_above_hull_meV_per_atom": 52, "cohesive_energy_eV_per_atom": 3.73, "band_gap_eV": 3.61, "gap_is_direct": true, "least_direct_gap_eV": 3.61, "density_g_per_cm3": 4.05, "volume_Å3_per_atom": 39.04, "magnetic_order": "none", "formation_energy_with_spin_orbit_eV_per_atom": -1.976, "band_gap_with_spin_orbit_eV": 3.47, "least_direct_gap_with_spin_orbit_eV": 3.48, "dimensions_of_bonding": 3, "is_polar": true, "nearest_neighbours_Å": {"Th–Br": 2.87, "Rb–Br": 3.29}, "neighbours": {"Rb1 and Rb2": "7 Br at 3.29 to 3.66 Å", "Th": "7 Br (2 at 2.87, 4 at 2.93 and 1 at 3.02 Å)", "Br1, Br2, Br3, Br4 and Br5": "1 Th at 2.87 to 3.02 Å and 3 Rb at 3.29 to 3.66 Å"}, "lowest_mixture_of_other_formulas": [{"formula": "Rb2ThBr6", "space_group": "C2/c", "share_of_atoms": 0.818, "formation_energy_eV_per_atom": -2.041, "structure_is_from": "our own calculations"}, {"formula": "RbBr", "space_group": "Pm-3m", "share_of_atoms": 0.182, "formation_energy_eV_per_atom": -1.985, "structure_is_from": "the Materials Project"}], "energy_above_that_mixture_meV_per_atom": 52}, "structure": {"cell": {"a": 11.556, "b": 10.426, "c": 8.864, "beta": 126.48}, "sites": [["Rb", "2a", 0, 0, 0], ["Rb", "4b", 0.012, 0.2819, 0.6051], ["Th", "2a", 0.5608, 0, 0.1581], ["Br", "2a", 0.3633, 0, 0.2543], ["Br", "2a", 0.7089, 0, 0.9887], ["Br", "2a", 0.8578, 0, 0.5256], ["Br", "4b", 0.1236, 0.2417, 0.3204], ["Br", "4b", 0.364, 0.1734, 0.8467]], "relaxed_in": "r²SCAN+rVV10", "before_relaxation": {"source": "a calculated one from the Alexandria database", "space_group": "Cm", "cell": {"a": 11.854, "b": 10.975, "c": 8.952, "beta": 126.62}, "sites": [["Rb", "2a", 0, 0, 0], ["Rb", "4b", 0.0059, 0.2748, 0.5805], ["Th", "2a", 0.5559, 0, 0.1345], ["Br", "2a", 0.3689, 0, 0.2423], ["Br", "2a", 0.6977, 0, 0.9611], ["Br", "2a", 0.852, 0, 0.5005], ["Br", "4b", 0.122, 0.2525, 0.2961], ["Br", "4b", 0.3613, 0.1656, 0.828]]}}, "notes_on_the_results": {"notes": ["The RbBr in the mixture lies 3 meV per atom below its usual form, which is in space group Fm-3m (COD 9009737).", "No moments survive from a start with parallel spins.", "The band gap is direct, at the zone-boundary point k = (0, 0, 0.5). The conduction bands are as low at the zone-boundary point k = (0, 1, 0), to within 0.01 eV. Here k is in the reciprocal axes of the conventional cell."], "on_the_method": {"known_error": "On compounds with a large volume per atom in our tests, it missed measured formation enthalpies by 0.06 eV per atom and volumes by 1.7% on average. Its competing phases and elements may have used any of our builds. Put on one zero, their energies agreed within 0.13 meV per atom in nine of ten, but about one magnetic run in fifty ended in another state."}}, "run_times": {"relaxation_and_ground_state": ["The learned potential PET-MAD, first guess at the structure, which DFT may not use (11 atoms): 15 s on 4 vCPUs (AMD EPYC).", "Our DFT code, r²SCAN+rVV10 single point, 2 runs (11 atoms): 11 s (18 k-points) and 19 s (24 k-points, spin-polarised) on 4 vCPUs (Intel Xeon).", "Our DFT code, r²SCAN+rVV10 relaxation, 2 runs (11 atoms): 6 s (100 k-points, 2 steps) and 7 s (24 k-points, 7 steps) on 16 vCPUs (AMD EPYC).", "Our DFT code, r²SCAN+rVV10 single point with band energies, 2 runs (11 atoms, 24 k-points): 8 s (bands at 39 k-points) and 17 s (bands at 68 k-points) on 16 vCPUs (Intel Xeon).", "Our DFT code, r²SCAN+rVV10+SOC single point with band energies, 2 runs (11 atoms, 18 k-points): 6 s (bands at 10 k-points) and 15 s (with a search for the band edges over many further k-points) on 16 vCPUs.", "Together these used 19 vCPU-minutes."]}}